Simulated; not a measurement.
{"material": "amorphous Si₀.₈B₀.₂O₁.₉ on InGaAs₂", "family": "amorphous insulators on silicon, germanium and other cubic channels", "design": {"channel": "InGaAs2", "host": "Si", "guest": "B", "share": 0.2, "nitrogen": 0}, "what": "band alignment of amorphous Si₀.₈B₀.₂O₁.₉ and InGaAs₂(001), as the mean of 10 stacks", "method": "A stack is periodic, with two abrupt interfaces on InGaAs₂(001), and has no native oxide, interlayer, hydrogen or fixed charge. Both of the channel's faces end in Ga and In. The insulator has just enough extra anions to take the electrons of the faces' cut bonds. The channel is an unstrained, ordered cell of eight atoms, and not a random alloy. The insulator was melted and quenched between the faces by the learned potential PET-MAD, with every mass set to 25 u, under restraints that keep the channel whole, its back bonds free of anions, the anions apart and the film unpolarised. Then r²SCAN relaxed it for up to about eight steps at one k-point, with the channel's inner planes held, and lined up the two sides by the potentials at their atoms. The insulator's edges are medians over 6 cells of the glass alone, which PET-MAD quenched and r²SCAN relaxed. They are from PBE0 with 1/ε∞ of exact exchange, in one snapshot of PET-MAD's zero-point and 300 K vibrations. The channel's edges are HSE06's at r²SCAN's lattice, with the valence edge raised as spin–orbit coupling raises r²SCAN's. The code is our DFT code, but for the channel's lattice and spin–orbit shift and the glass's ε∞, which are VASP's. The optical permittivity is from r²SCAN in VASP.", "check_against_measurements": {"summary": "This method failed its check, against internal photoemission from one group on 12 channels and photoemission from seven groups on silicon. Between channels, a change in the insulator's conduction edge over the channel's valence edge was 0.68 eV off (root mean square), where 0.5 was allowed and predicting no change gives 0.70. A change of insulator was 0.69 eV off for electrons, against 0.64, and 0.87 for holes, against 0.92. Without silica, both were about twice as far off as predicting no change. Against internal photoemission, the conduction edges of insulators other than silica lay 0.5 eV too low on silicon, on average, and 0.5 eV too high on germanium. Barriers for holes were 0.7 eV too high on average, and Al₂O₃'s and HfO₂'s on silicon 0.9 to 2.3 eV too high. Nine of the alloy channels weren't compared, SiGe among them. The channel's gap, which the barrier for electrons subtracts, is unchecked, as are the density, the permittivity and the bonds.", "properties": {}}, "caveats": ["The potential feels no long-range field, and it sets where the ions near the interface end up, and so the interface's dipole. Melting eight pairs again in r²SCAN moved their mean barriers by up to 0.7 eV, and the standard errors leave that out.", "A stack has a gap if r²SCAN gives it over 0.3 eV at its one k-point. The others are averaged in, and the mean is unsound if they are the majority.", "By our own rule, a cell is partly crystallised if its cations' strongest Bragg peak is over half a perfect crystal's. Glassy ones have 0.15 to 0.4 of it, and some lie between.", "The hybrid's gaps of these glasses can miss those of real films by about 2 eV either way. Silica's is 9.9 eV against a measured 8.9 (Afanas'ev and Stesmans, 2000)."], "percent_of_stacks_with_a_gap": 90.0, "channel_gap_ev": 0.52, "values": {"electron_barrier_ev": 4.721, "hole_barrier_ev": 4.878, "insulator_gap_ev": 10.119, "density_g_cm3": 2.177, "optical_permittivity": 2.142}, "standard_errors_of_sampling": {"electron_barrier_ev": 0.166, "hole_barrier_ev": 0.17, "insulator_gap_ev": 0.067, "density_g_cm3": 0.024, "optical_permittivity": 0.013}, "standard_deviation_between_stacks_ev": 0.515, "with_the_glass_edges_from": {"r2scan": {"electron_barrier_ev": 3.588, "hole_barrier_ev": 2.303}, "hse06": {"electron_barrier_ev": 3.829, "hole_barrier_ev": 3.19}, "dielectric_dependent_pbe0_at_rest": {"electron_barrier_ev": 4.887, "hole_barrier_ev": 5.171}}, "partly_crystallised_but_counted_with_the_rest": {"stacks": "0 of 10", "cells_of_the_glass": "0 of 6"}, "definitions": "The barrier for holes is the channel's valence edge less the insulator's, and that for electrons is the insulator's conduction edge less the channel's. By our own rule, the glass's valence edge passes over one filled level for every 20 anions, which in oxides usually puts it 0.2 to 0.7 eV under the highest, and with nitrogen can put it further. Its conduction edge passes over up to as many empty levels that are spread over fewer than ten atoms.", "run_times": ["r²SCAN and HSE06 on the channel's crystal in our DFT code (8 atoms): 279 s on 16 vCPUs (AMD EPYC).", "melt, quench and vibrations of the glass with PET-MAD, 6 runs (116 atoms): 1,017 to 2,958 s each on 4 vCPUs (AMD EPYC, Intel Xeon).", "r²SCAN relaxation of the glass in our DFT code, 6 runs (116 atoms): 87 to 425 s each on 16 vCPUs (AMD EPYC, Intel Xeon).", "levels of the glass in our DFT code, once with HSE06 and twice with dielectric-dependent PBE0, 6 runs (116 atoms): 215 to 599 s each on 16 vCPUs (AMD EPYC, Intel Xeon).", "melt and quench of the insulator on the channel with PET-MAD, 10 runs (274 atoms): 664 to 2,406 s each on 16 vCPUs (AMD EPYC, Intel Xeon).", "r²SCAN relaxation of the stack in our DFT code, 10 runs (274 atoms): 222 to 612 s each on 16 vCPUs (AMD EPYC, Intel Xeon)."]}